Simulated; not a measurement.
{"formula": "BaSmCuO2(BO3)", "space_group": "P4bm", "property": "relaxed structure and formation energy", "method": {"name": "r²SCAN+U (U = 3 eV on Cu)", "program": "our DFT code", "known_error": "On oxides, oxysalts and halides of mono- and divalent Cu in our tests, each left out of the fit of its elements' energies, it missed measured formation enthalpies by 0.02 eV per atom on average. Its competing phases and elements may have used any of our builds. Put on one zero, their energies agreed within 0.13 meV per atom in nine of ten, but about one magnetic run in fifty ended in another state."}, "notes": ["A learned potential took the relaxation's first steps, and DFT finished it. No distortion of lower symmetry was looked for, except any that an order of spins or orbitals brings, so the crystal may be unstable against one.", "The hull is built from a list of measured and predicted phases of these elements, in the same method. Most of those were relaxed by a learned potential and then loosely by DFT, which in a few left the potential's cell as it was.", "The energies of the metals with a U, and of O₂, F₂ and Cl₂, each have a shift that is fitted to measured formation enthalpies.", "A label such as O1 counts that element's sites, in the structure's order.", "Our list of phases has no other structure of this formula, so none was compared.", "The relaxed crystal is itself among the listed phases, one from the Materials Project.", "Sm is calculated as trivalent, with its 4f electrons held in the core, so their moment and levels are left out. Its PAW file is pslibrary's, regenerated with an added f projector that was set by agreement with VASP.", "Holding 4f in the core leaves false steps in formation energy from one lanthanide to the next. In our tests against measurement, and relative to La₂O₃, the sesquioxides in plain r²SCAN are bound too weakly by 0.4 eV for each Pr, 0.25 for Nd and 0.1 for Sm, and too strongly by up to 0.1 for Tb to Er and 0.2 for Tm. Gd's and Lu's, with 4f in the valence, are 0.15 and 0.2 too weak on that scale. The steps are smaller in alloys. The energy above the hull mostly cancels these steps. A frozen 4f shell overstates the lanthanides' contraction. In our r²SCAN tests against measured cells, insulators' volumes were typically 2% too large with Pr or Nd and 1 to 2% too small with Dy to Tm, against 0.5% too large with Y, La or Lu. Sm's empty 4f level may really lie below the conduction band, and narrow the gap.", "In our tests on ten oxides and oxychlorides of divalent Cu, the gap in r²SCAN with a U missed measured ones by 0.4 eV on average, and was from 1.0 too narrow to 0.4 too wide.", "r²SCAN+U can choose the wrong magnetic order, or give one to a crystal that really has none."], "caution": "Some of these results are doubtful; see the notes after them.", "structure": {"cell": {"a": 5.496, "c": 7.44}, "sites": [["Ba", "2a", 0, 0, 0], ["Sm", "2a", 0, 0, 0.4926], ["Cu", "2b", 0.5, 0, 0.2732], ["B", "2b", 0.5, 0, 0.7559], ["O", "2b", 0.5, 0, 0.9422], ["O", "4c", 0.156, 0.656, 0.6672], ["O", "4c", 0.2526, 0.7526, 0.2911]], "relaxed_in": "r²SCAN+U (U = 3 eV on Cu)", "before_relaxation": {"source": "a calculated one from the Materials Project", "space_group": "P4bm", "cell": {"a": 5.527, "c": 7.59}, "sites": [["Ba", "2a", 0, 0, 0], ["Sm", "2a", 0, 0, 0.4946], ["Cu", "2b", 0.5, 0, 0.2759], ["B", "2b", 0.5, 0, 0.7548], ["O", "2b", 0.5, 0, 0.9392], ["O", "4c", 0.1563, 0.6563, 0.6675], ["O", "4c", 0.2525, 0.7525, 0.294]]}}, "values": {"formation_energy_eV_per_atom": -2.813, "energy_above_hull_meV_per_atom": 0, "band_gap_eV": 1.32, "gap_is_direct": false, "least_direct_gap_eV": 2.03, "density_g_per_cm3": 6.53, "volume_Å3_per_atom": 12.49, "magnetic_order_without_4f_moments": "antiferromagnetic", "kind_of_order_is_decided_in_this_method": true, "net_moment_without_4f_moments_μB_per_formula_unit": 0.0, "dimensions_of_bonding": 3, "is_polar": true, "nearest_neighbours_Å": {"B–O": 1.38, "Cu–O": 1.93, "Sm–O": 2.45, "Ba–O": 2.78}, "neighbours": {"Ba": "12 O (4 at 2.78, 4 at 2.91 and 4 at 3.23 Å) [distorted BaO₁₂ cuboctahedron]", "Sm": "8 O at 2.45 Å", "Cu": "5 O (2 at 1.93, 2 at 1.97 and 1 at 2.46 Å) [CuO₅ square pyramid]", "B": "3 O (2 at 1.38 and 1 at 1.39 Å)", "O1": "1 B at 1.39 Å, 1 Cu at 2.46 Å (B–O–Cu 180°) and 4 Ba at 2.78 Å", "O2": "1 B at 1.38 Å, 2 Sm at 2.45 Å and 2 Ba at 3.23 Å", "O3": "2 Cu at 1.93 and 1.97 Å (172° apart), 2 Sm at 2.45 Å and 2 Ba at 2.91 Å"}, "shortest_distances_of_other_pairs_Å": {"Sm–Cu": 3.2, "Ba–B": 3.29, "Ba–Cu": 3.42, "Ba–Sm": 3.66, "Ba–Ba": 3.89, "Sm–Sm": 3.89, "Cu–Cu": 3.89}, "lowest_mixture_of_other_formulas": [{"formula": "Ba3(BO3)2", "space_group": "C2/c", "share_of_atoms": 0.407, "formation_energy_eV_per_atom": -3.107, "structure_is_from": "our own calculations"}, {"formula": "Sm2CuO4", "space_group": "I4/mmm", "share_of_atoms": 0.259, "formation_energy_eV_per_atom": -2.97, "structure_is_from": "the Materials Project"}, {"formula": "SmBO3", "space_group": "C2/c", "share_of_atoms": 0.185, "formation_energy_eV_per_atom": -3.425, "structure_is_by_analogy": true}, {"formula": "CuO", "space_group": "C2/c", "share_of_atoms": 0.148, "formation_energy_eV_per_atom": -0.813, "structure_is_from": "the Materials Project"}], "energy_above_that_mixture_meV_per_atom": -23}, "notes_on_the_results": {"notes": ["Through its 12 O, Ba shares faces with 4 Ba, 2 Sm and 4 Cu, edges with 4 B, and corners with 4 Ba and 8 Sm. Through its 8 O, Sm shares faces with 2 Ba, edges with 4 Sm and 4 Cu, and corners with 8 Ba and 4 B. Through its 5 O, Cu shares faces with 4 Ba, edges with 4 Sm, and corners with 4 Cu (Cu–O–Cu 172°) and 1 B. Through its 3 O, B shares edges with 4 Ba, and corners with 4 Sm and 1 Cu.", "The formation energy is relative to bcc Ba, rhombohedral Sm, Cu's fitted energy, α-rhombohedral B and O₂'s fitted energy.", "Occupations of the d shells' natural orbitals, out of 1 for each spin, with U = 3 eV on Cu: Cu, majority 1.00 × 3, 0.98, 0.97 and minority 1.00 × 3, 0.98, 0.42.", "The electrons with a U may settle in several states, and this is the lowest that a search found in this cell.", "The band gap is indirect, from X to M. The least direct gap lies at A."]}, "run_times": {"relaxation_and_ground_state": ["The learned potential PET-OMat, first guess at the structure, which DFT may not use (18 atoms): 10 s on 4 vCPUs (AMD EPYC).", "Our DFT code, r²SCAN+U single point, 10 runs (18 atoms): from 8 s (96 k-points, light settings) to 36 s (36 k-points, spin-polarised) on 4 vCPUs, summing to 2.6 min.", "Our DFT code, r²SCAN+U single point, 8 runs (spin-polarised): from 14 s (36 atoms, 50 k-points, light settings) to 30 s (36 atoms, 48 k-points, light settings) on 16 vCPUs (AMD EPYC), summing to 2.6 min.", "Our DFT code, r²SCAN+U search for the lowest filling of the orbitals, 2 runs (18 atoms, 18 k-points, spin-polarised, light settings): 13 to 42 s each on 4 vCPUs (AMD EPYC).", "Our DFT code, r²SCAN+U relaxation, 2 runs (18 atoms, 245 k-points, spin-polarised): 21 s (7 steps) and 40 s (6 steps) on 16 vCPUs (AMD EPYC).", "Our DFT code, r²SCAN+U single point with band energies, 2 runs (18 atoms, 245 k-points, spin-polarised): 21 s (bands at 13 k-points) and 27 s (bands at 58 k-points) on 16 vCPUs (AMD EPYC).", "Together these used 86 vCPU-minutes."]}}